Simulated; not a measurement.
{"material": "amorphous Al₆₈Ti₂₀Si₁₂ oxide", "family": "silicate glasses and oxynitrides", "design": {"base": "Al", "second": "Ti", "second_percent": 20, "third": "Si", "third_percent": 12, "fourth": null, "fourth_percent": 0, "nitrogen": 0}, "nominal_atomic_percent": {"Al": 25.56, "O": 62.41, "Si": 4.51, "Ti": 7.52}, "method": "One cell of this glass, which learned potentials quenched from the melt and DFT then relaxed. One cell's values scatter about the glass's. Springs kept the hot anions from pairing. So fast a quench leaves more disorder than a real glass has, and the composition may really crystallise or unmix. VASP then calculated the cells in r²SCAN+rVV10 at one k-point, without spin. A cell counts as relaxed if no force is over 0.15 eV/Å. A learned potential proposes how the ions follow a strain or a field, and directions in which it slides are pinned. That can leave one cell's modulus a fifth too high. The moduli are Voigt's averages, an upper bound. Neighbours are counted within 1.32 times the cation's usual distance to its three nearest anions, and their means are over the cations. The mean bond length averages each kind of bond's median. The formation energy is from the elements' crystals and molecules, whose runs had their own cutoff and k-meshes, with no correction. The electrons' responses are plain r²SCAN's. The spectrum is of independent electrons on a finer mesh, with the empty bands raised by HSE06's shift. Tauc's line is fitted where α is 30,000 to 200,000 per cm, and no gap is given where it ends well below the cells' lowest transitions. The index is at 633 nm, from ε∞ in a finite field, with that spectrum's dispersion.", "check_against_measurements": {"summary": "Against measurements on dense films and bulk glasses of oxides and oxynitrides, this method's mean error, and its root-mean-square error in a change, were: density 1% low and 5% (45 cases); Young's modulus 18% low and 21% (29 cases); index 1% high and 3% (34 cases); dielectric constant κ 3% low and 37% (76 cases); Tauc gap 13% low and 23% (31 cases, and 1 with no value). Over amorphous materials of all sorts, they were 1% high and 2% for 50 bond lengths, and 1% high and 13% for 53 coordination numbers. No formation energy or thermal conductivity was compared.", "properties": {"density": {"bar": "met", "least_change_taken_as_resolved": "12%"}, "Young's modulus": {"bar": "missed, with an error in a change of 21% (23% among films), against a bar of 11% and 64% for predicting no change", "least_change_taken_as_resolved": "26%"}, "refractive index": {"bar": "missed, with an error in a change of 4.1% among films, against a bar of 3.5% and 19% for predicting no change", "least_change_taken_as_resolved": "7%"}, "dielectric constant κ": {"bar": "missed, with an error in a change of 37% (45% among films), against a bar of 15% and 90% for predicting no change", "least_change_taken_as_resolved": "45%"}, "Tauc gap": {"bar": "missed, with an error in a change of 23%, against a bar of 9% and 39% for predicting no change", "least_change_taken_as_resolved": "26%"}, "mean bond length": {"bar": "missed, with an error in a change of 2.7% among films, against a bar of 2% and 22% for predicting no change", "least_change_taken_as_resolved": "4%"}, "mean coordination number": {"bar": "missed, with an error in a change of 13% (15% among films), against a bar of 10% and 69% for predicting no change", "least_change_taken_as_resolved": "17%"}}}, "atoms_in_the_cell": {"Al": 26, "O": 65, "Si": 5, "Ti": 8}, "density_g_per_cm3": 3.001, "youngs_modulus_gpa": 114.157, "mean_coordination": 4.538, "mean_bond_length_angstrom": 1.816, "formation_energy_ev_per_atom": -3.176, "static_dielectric_constant": 8.056, "refractive_index": 1.751, "tauc_gap_ev": 4.623, "bulk_modulus_gpa": 94.955, "shear_modulus_gpa": 43.919, "electronic_dielectric_constant": 2.986, "hse06_gap_between_levels_at_gamma_ev": 4.176, "failures": [], "structure_from_the_learned_potential": {"cubic_cell_side_angstrom": 10.782, "positions_angstrom": {"Al": [[6.988, 1.417, 6.307], [9.396, 10.292, 10.374], [3.022, 4.785, 10.225], [5.262, 3.51, 0.514], [3.631, 5.88, 7.162], [2.757, 10.618, 1.539], [9.174, 6.776, 2.151], [6.737, 5.323, 3.901], [1.921, 3.555, 8.037], [5.656, 2.306, 3.466], [1.664, 0.29, 6.977], [1.877, 9.689, 10.023], [4.993, 3.451, 8.023], [7.148, 8.225, 9.205], [7.429, 5.533, 10.604], [3.054, 2.663, 2.772], [0.123, 9.123, 2.184], [1.57, 6.325, 1.994], [1.333, 0.861, 4.265], [7.162, 1.261, 0.868], [9.367, 0.84, 2.576], [7.527, 2.232, 9.23], [3.15, 3.432, 5.425], [4.412, 0.081, 5.335], [8.099, 3.91, 2.203], [4.594, 8.513, 0.068]], "O": [[6.767, 4.415, 1.032], [4.788, 10.139, 6.858], [2.582, 0.909, 2.865], [4.529, 3.794, 9.67], [8.616, 5.228, 7.419], [1.181, 9.415, 6.476], [9.334, 9.04, 6.175], [10.396, 4.717, 9.468], [4.402, 9.848, 1.292], [4.55, 9.984, 3.847], [1.582, 5.501, 0.405], [8.647, 6.442, 0.568], [8.277, 5.549, 3.055], [5.279, 5.08, 7.326], [9.76, 10.319, 1.385], [6.17, 0.751, 2.307], [6.893, 3.553, 3.55], [4.587, 2.574, 1.861], [10.628, 2.221, 0.0], [0.129, 7.329, 2.004], [8.522, 8.946, 9.848], [2.676, 5.224, 8.492], [3.491, 3.027, 7.127], [7.218, 8.047, 7.394], [6.699, 9.065, 2.434], [5.367, 7.194, 0.832], [5.724, 1.313, 5.061], [5.562, 9.009, 9.45], [3.112, 8.437, 9.962], [0.278, 1.073, 5.827], [2.546, 10.227, 8.361], [1.689, 3.305, 1.805], [10.234, 3.936, 4.769], [4.228, 3.152, 4.134], [9.058, 8.257, 3.18], [6.91, 6.002, 5.484], [3.887, 7.566, 7.237], [8.344, 2.106, 1.855], [10.75, 1.636, 3.227], [0.636, 4.026, 6.887], [8.412, 2.181, 5.647], [2.731, 0.616, 5.536], [7.475, 10.69, 7.018], [9.228, 2.666, 8.058], [9.956, 4.135, 1.748], [0.264, 10.477, 9.697], [2.767, 5.17, 5.74], [0.628, 9.806, 3.788], [2.533, 0.585, 10.735], [6.22, 2.158, 10.536], [1.545, 9.422, 1.134], [5.3, 5.898, 3.177], [6.404, 2.366, 7.778], [8.43, 10.733, 3.716], [4.096, 4.971, 0.915], [3.116, 7.038, 2.203], [1.339, 1.761, 8.04], [7.066, 8.934, 4.969], [7.914, 4.011, 9.61], [0.34, 6.891, 5.532], [1.151, 5.297, 3.438], [1.838, 2.835, 4.369], [6.835, 6.472, 9.25], [1.927, 3.32, 9.878], [8.209, 0.844, 10.215]], "Si": [[7.761, 9.251, 6.402], [9.169, 4.228, 8.559], [4.503, 6.282, 1.864], [7.853, 9.25, 3.589], [5.447, 10.072, 2.558]], "Ti": [[6.984, 6.082, 7.21], [0.109, 8.743, 5.351], [0.364, 4.025, 0.218], [0.838, 5.235, 5.331], [1.153, 1.462, 9.863], [10.032, 2.566, 6.176], [4.072, 9.104, 8.103], [0.365, 3.505, 3.11]]}}, "structure_relaxed_by_dft": {"cubic_cell_side_angstrom": 10.782, "positions_angstrom": {"Al": [[6.988, 1.419, 6.303], [9.393, 10.296, 10.376], [3.022, 4.794, 10.226], [5.26, 3.517, 0.513], [3.636, 5.883, 7.169], [2.755, 10.62, 1.533], [9.177, 6.776, 2.149], [6.746, 5.327, 3.905], [1.912, 3.557, 8.045], [5.655, 2.311, 3.469], [1.66, 0.296, 6.976], [1.867, 9.681, 10.015], [4.989, 3.442, 8.027], [7.148, 8.216, 9.21], [7.445, 5.521, 10.594], [3.057, 2.665, 2.776], [0.114, 9.122, 2.186], [1.569, 6.321, 2.003], [1.33, 0.852, 4.261], [7.161, 1.267, 0.863], [9.357, 0.844, 2.584], [7.526, 2.229, 9.223], [3.144, 3.431, 5.434], [4.409, 0.086, 5.34], [8.099, 3.911, 2.201], [4.596, 8.516, 0.071]], "O": [[6.772, 4.416, 1.024], [4.79, 10.147, 6.863], [2.57, 0.914, 2.86], [4.524, 3.801, 9.672], [8.62, 5.229, 7.414], [1.173, 9.418, 6.478], [9.327, 9.02, 6.149], [10.42, 4.701, 9.45], [4.393, 9.844, 1.295], [4.552, 9.99, 3.853], [1.582, 5.498, 0.413], [8.668, 6.424, 0.562], [8.285, 5.551, 3.056], [5.275, 5.07, 7.329], [9.752, 10.326, 1.389], [6.166, 0.759, 2.3], [6.896, 3.557, 3.551], [4.591, 2.586, 1.867], [10.621, 2.228, 10.77], [0.133, 7.327, 2.009], [8.525, 8.944, 9.848], [2.671, 5.23, 8.494], [3.482, 3.026, 7.134], [7.221, 8.042, 7.402], [6.697, 9.07, 2.424], [5.362, 7.197, 0.839], [5.726, 1.311, 5.058], [5.569, 9.015, 9.458], [3.117, 8.445, 9.962], [0.28, 1.074, 5.825], [2.538, 10.226, 8.356], [1.69, 3.301, 1.808], [10.232, 3.938, 4.759], [4.224, 3.147, 4.144], [9.061, 8.263, 3.165], [6.916, 6.004, 5.489], [3.912, 7.567, 7.264], [8.34, 2.109, 1.859], [10.744, 1.634, 3.234], [0.634, 4.014, 6.882], [8.407, 2.19, 5.637], [2.727, 0.617, 5.535], [7.477, 10.688, 7.002], [9.229, 2.658, 8.047], [9.957, 4.127, 1.75], [0.258, 10.479, 9.698], [2.767, 5.172, 5.747], [0.623, 9.812, 3.789], [2.536, 0.582, 10.726], [6.224, 2.171, 10.531], [1.534, 9.428, 1.131], [5.308, 5.899, 3.182], [6.406, 2.366, 7.771], [8.421, 10.734, 3.721], [4.093, 4.974, 0.922], [3.113, 7.038, 2.219], [1.339, 1.762, 8.044], [7.057, 8.916, 4.963], [7.929, 4.006, 9.603], [0.34, 6.887, 5.523], [1.156, 5.289, 3.437], [1.833, 2.841, 4.369], [6.827, 6.463, 9.254], [1.931, 3.322, 9.887], [8.212, 0.847, 10.214]], "Si": [[7.754, 9.238, 6.397], [9.182, 4.223, 8.547], [4.502, 6.283, 1.874], [7.848, 9.247, 3.586], [5.443, 10.077, 2.556]], "Ti": [[6.98, 6.074, 7.214], [0.113, 8.74, 5.346], [0.361, 4.025, 0.219], [0.842, 5.233, 5.329], [1.157, 1.461, 9.865], [10.032, 2.568, 6.161], [4.078, 9.117, 8.113], [0.364, 3.497, 3.11]]}}, "run_times": ["melt and quench on the learned potential PET-MAD-S 1.6 (with VASP's single points, to correct its pressure), 6 runs (101 to 104 atoms): 3,014 to 3,911 s each on 4 vCPUs (Intel Xeon).", "r²SCAN+rVV10 relaxation in VASP, 6 runs (101 to 104 atoms): 348 to 1,207 s each on 16 vCPUs (AMD EPYC, Intel Xeon).", "r²SCAN response to a field in VASP, 4 runs (101 to 104 atoms): 551 to 1,240 s each on 16 vCPUs (AMD EPYC, Intel Xeon).", "r²SCAN+rVV10 force constants in VASP, 4 runs (101 to 104 atoms): 606 to 1,402 s each on 16 vCPUs (AMD EPYC).", "r²SCAN+rVV10 elastic constants in VASP, 6 runs (101 to 104 atoms): 950 to 1,171 s each on 16 vCPUs (AMD EPYC, Intel Xeon).", "HSE06 levels in VASP, 4 runs (101 to 104 atoms): 158 to 214 s each on 16 vCPUs (AMD EPYC).", "r²SCAN optical spectrum in VASP, 4 runs (101 to 104 atoms): 401 to 1,412 s each on 16 vCPUs (AMD EPYC, Intel Xeon)."]}